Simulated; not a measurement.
{"formula": "Y2MnRu3", "space_group": "R-3m", "property": "optical response and colour of a metal", "method": {"name": "r²SCAN", "program": "dft", "known_error": "In our tests on 21 metals, its reflectance near 633 nm missed the measured one by 4 percentage points in the median, but by 19 to 28 in copper, TiN and AuAl₂, and in an earlier test by 38 in VN."}, "notes": ["The spectrum is that of independent particles, without local fields or spin–orbit coupling. The free electrons' damping isn't calculated, but taken as 0.1 eV. The transitions between bands are smeared by 0.1 eV, and their lifetimes, which would smooth peaks and dips, are left out.", "A reflectance is a flat surface's at normal incidence, and the colour is that of its mirror reflection in daylight. They and ε are means over polarisations. The film is free-standing and has that mean ε, and the sunlight is AM1.5G. The sphere is far smaller than the wavelength, and a value for a range is a mean over photon energy.", "These are the figures of the magnetic order that is given, and can change much with that order. The plasma energy and colour can be far off if the moments are false.", "The lowest plasmon is taken as the first energy at which ε₁ rises through zero with an ε₂ under 2, or under 5 if that zero is sharp. The strongest peak of energy loss can lie far higher. Over 8 eV ε₁ often grazes zero, so the plasmon can be many eV wide, and another zero could have counted. Its energy hasn't been tested against measurement.", "The remaining notes are on the crystal's structure and ground state.", "r²SCAN can give a metal moments that are too large, or that the real one lacks, and can choose the wrong order."], "values": {"unscreened_plasma_energy_of_free_electrons_eV": 3.75, "least_unscreened_plasma_energy_over_polarisations_eV": 2.25, "polarisation_of_plasmon_and_onset": "across c", "lowest_plasmon_eV": 9.62, "interband_onset_eV": null, "reflectance_percent": {"450 nm": 58, "550 nm": 64, "633 nm": 64, "650 nm": 65}, "permittivity_at_633_nm": {"ε1": -7.6, "ε2": 27}, "interband_ε2": {"0.5 eV": 72, "0.75 eV": 64, "1 eV": 55, "1.25 eV": 46, "1.5 eV": 42, "2 eV": 26, "3 eV": 16, "5 eV": 7.3}, "plasmonic_quality_−ε1/ε2_at_633_nm": 0.28, "colour_CIELAB": {"L*": 84, "a*": -1, "b*": 5, "C*": 5}, "sunlight_absorbed_by_an_opaque_piece_percent": 35, "daylight_through_a_10_nm_film_percent": 18, "width_of_hyperbolic_range_eV": 0.0, "absorption_of_a_small_sphere_in_water_um2_per_um3": {"400 to 700 nm": 13, "700 to 1350 nm": 3.2}, "mean_interband_ε2_from_800_to_2500_nm": 55}, "structure": {"cell": {"a": 5.362, "c": 12.888}, "sites": [["Y", "6c", 0, 0, 0.3765], ["Mn", "3a", 0, 0, 0], ["Ru", "9d", 0.5, 0, 0.5]], "relaxed_in": "r²SCAN", "starting_structure": "a calculated one from the Alexandria database"}, "ground_state": {"method": "r²SCAN", "program": "dft", "energy_above_hull_meV_per_atom": 0, "magnetic_order": "ferromagnetic"}, "notes_on_the_results": {"notes": ["The free electrons' plasma energy is 3.75 eV (4.3 across c and 2.3 along c). The plasmon is given for light polarised across c, where the crystal conducts best. With the transitions between bands, the lowest plasmon lies at 9.62 eV, where that polarisation's ε₁ rises through zero and ε₂, with the free electrons' part, is 1.3.", "For light polarised across c, the ε₂ of the transitions between bands is already over 1 at 0.3 eV, the lowest energy that is looked at, so no onset is given. A clear window, in which it stays under 1 just above the plasmon, is looked for only where the plasmon lies under 5 eV.", "At 633 nm, depending on the polarisation, it reflects 67% across c and 60% along c, a contrast of 7 points.", "The absorption of a small sphere of it in water has no strong, clear peak between 0.5 and 5 eV, but rises to 73 μm² per μm³ by 5 eV. The sphere's plasmon needs ε₁ near −3.5 and a small ε₂.", "From 0.3 eV, the lowest energy that is looked at, to 1.60 eV, ε₁ is negative for one polarisation and positive for another. But to count as hyperbolic it has to be larger in size than ε₂ in both, and no such range is 0.05 eV wide. Within that stretch it comes nearest at 1.42 eV, where ε is −11 + 45i across c and 11 + 43i along c."]}, "run_times": {"this_property": ["r²SCAN single point with independent-particle optics (6 atoms, 1,024 k-points, 107 bands, k·p interpolation between the k-points, spin-polarised): 2.9 min on 4 vCPUs (AMD EPYC)."]}}